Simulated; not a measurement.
{"property": "core-level binding energies and their shifts (XPS)", "surface": "α-cristobalite SiO₂(101) with 4.9 single silanols per nm²", "species": "InMe3 (trimethylindium), adsorbed whole. Its In is bonded to 1 O of the surface.", "structure_from": "r²SCAN+rVV10 in our DFT code relaxed it, after a search with a learned potential. It's the lowest structure found in which the adsorbate stays whole, and its reactions, which may lead lower, weren't searched for. In that functional it lies at -0.87 eV from the clean slab and the free adsorbate.", "series": ["Core levels after adsorption of compounds of In on α-cristobalite SiO₂(101) with 4.9 single silanols per nm², changing the ligands", "Core levels after adsorption of the compounds MMe3 on α-cristobalite SiO₂(101) with 4.9 single silanols per nm², changing the central atom M", "Core levels after adsorption of InMe3 on hydroxylated crystalline oxides, changing the oxide", "Core levels after adsorption of InMe3 on hydroxylated SiO₂, changing its form and face", "Core levels after adsorption of InMe3 on the metals, nitrides and oxides that meet in selective deposition, changing the surface", "Core levels after adsorption of InMe3 on α-cristobalite SiO₂(101), changing how the surface is ended"], "slab": "The slab was cut from the bulk crystal, with two sheets of tetrahedra. Its lowest layers are held at the bulk's places, and their cut bonds are capped with H. Its top was annealed with the learned potential PET-MAD-S 1.6, and r²SCAN+rVV10 then chose among several forms. Here its cell has 64 O, 32 Si, 25 H, In and 3 C in all, on 1.63 nm², which makes 0.61 of the added species per nm².", "definition": "A binding energy is the energy that takes one electron out of that atom's core shell, with the other electrons relaxed and the nuclei held, as in the main line of an X-ray photoelectron spectrum (XPS). It counts from the clean face's vacuum level, with the substrate's own lines held where they are on the clean face, as spectra are aligned in practice. A measured spectrum counts from the sample's Fermi level, and so lies several eV lower, so it's the distances between the lines here, the substrate's included, that compare with one. A shift is this line less the other, so that a positive one is a higher binding energy. Its initial-state part is the change in the depth of the shell's Kohn–Sham level without a hole, and its final-state part is the rest, which is negative where the hole is better screened. Satellites, multiplets and vibrations are left out.", "method": "Plane-wave PAW DFT in VASP 6.6.1, in r²SCAN, HSE06 and PBEsol, all on that one structure, with a cutoff of 450 eV, real-space projectors, Gaussian smearing of 0.05 eV, the Γ point, and the Coulomb kernel cut off across the vacuum. The PAW files are O, Si_GW, H, In_d and C. Each energy is the difference of two self-consistent total energies, with and without the hole (ΔSCF). The hole is spherical and has no spin, and the rest of the core is frozen. The runs have no spin. The electron leaves the slab. Our own classical correction turns the thin slab, with a hole in every cell, into a thick solid with one hole. It treats the hole as a charge in a layered dielectric (after Komsa and Pasquarello, Phys. Rev. Lett. 110, 095505, 2013), whose permittivity is the slab's own answer to a field in r²SCAN. With a hole the bands' fillings are held, with few or no empty bands, so VASP's warnings of too few bands and of their order are expected. The energy is minimised until a step gains under 3 meV, or for at most 16 steps (twice, if those still gain over 30), in PBEsol from the ground state's orbitals, and then in each other functional from the last one's. That aims at the state which grows out of the ground state, though where the hole pulls an empty level down, electrons can drift into it. Charges are Bader's, from critic2, and count the hole's own. They're only a rough guide to a shift, since a hole makes its atom's basin swell, and the border between two atoms of one element moves easily. So a species' gain of Bader electrons overstates what the hole draws from the slab, most of all where its atom is bonded to the surface. A bond here is a distance within about 0.4 Å of the sum of two covalent radii.", "scale": "The calculation gives only differences, so each functional is made to match one measured line of each element, which no shift depends on: In 3d5/2 at 443.9 eV from the Fermi level in indium (as given by the X-Ray Data Booklet), with HSE06 made to match r²SCAN on InMe3 gas instead; C 1s at 290.84 eV in CH4 gas (as given by Wang and Chong, 2025); O 1s at 539.9 eV in H2O gas (as given by Ozaki et al., 2016); Si 2p3/2 at 107.1 eV in SiH4 gas (our estimate from the 107.3 eV that Ozaki et al., 2016 give for Si 2p, which we take for the doublet's centre). ", "known_errors": "Our lab check was on OH, water and small molecules on oxides, half of them on TiO₂. r²SCAN missed 14 measured shifts between two lines of one element in one sample by 0.30 eV on average, or 11% of their mean size (HSE06 by 0.31 eV and PBEsol by 0.29 eV), and by 1.1 at most, and had the right sign in 14 of the 14 of 0.2 eV or more. It missed 4 distances between lines of unlike elements by 0.34 eV on average, or 0.16% (HSE06 by 0.26 eV and PBEsol by 0.53 eV), and by 0.5 at most. That met our own marks. It had no case like this one, with such a species on this sort of substrate, so these values' errors may be larger. The scale of In is set in a metallic crystal, and carries over to other materials less well. On such scales r²SCAN's binding energies of gases were off from measurements by -0.1 to +0.1 eV for Sn, -1.2 to -0.3 eV for Ti, -1.1 to -0.3 eV for Cr, +0.3 to +0.4 eV for Fe and +0.2 to +0.9 eV for Co (at most 0.3%), and no other element was tested. A distance between such a line and another element's has that error too, and shifts between like compounds should be surer. On the molecules by which we chose the PAW files, r²SCAN's shifts differed on average from those of all-electron PySCF, whose whole core relaxes, by 0.04 eV for In (2%; 3 molecules; 0.08 eV in the final-state part alone), 0.05 eV for C (1%; 10 molecules; 0.03 eV in the final-state part alone), 0.03 eV for O (2%; 8 molecules; 0.05 eV in the final-state part alone) and 0.18 eV for Si (7%; 6 molecules; 0.11 eV in the final-state part alone). In tests on a few insulators and semiconductors, a line moved by 0.03 eV on average and 0.16 at most with the holes twice as far apart, at the same coverage (21 holes, in PBEsol); by 0.03 eV on average and 0.10 at most with a thicker slab (9 holes, in PBEsol); by 0.01 eV on average and 0.08 at most with a finer k-mesh (15 holes, in PBEsol); by 0.03 eV on average and 0.13 at most with a cutoff of 600 eV and exact projectors (9 holes, in r²SCAN). Between our thin slabs of one compound, the distance of the substrate's own lines from each other varies by up to about 0.4 eV (0.7 in SrTiO₃). No shift of a surface species from a free molecule was checked against measurements, and such a one also has the error of the face's vacuum level. The lines are for this coverage, and include the field of the species in the other cells. In three PBEsol tests outside metals, a quarter of the coverage moved a line by 0.14 to 0.37 eV, or 14 to 27% of the species' change to the vacuum level. A line also depends on its structure: bonds 0.02 Å shorter moved one molecule's Hf 4f by 0.22 eV.", "substrate": {"about": "Its own lines are of a hole on one atom near the clean slab's middle, which is only 4 Å under its outermost atoms, moved by their initial-state shifts to the mean of that element's atoms there.", "binding_energy_eV": {"Si 2p3/2": {"r²SCAN": 108.64, "HSE06": 108.69, "PBEsol": 108.4}, "O 1s": {"r²SCAN": 537.97, "HSE06": 537.95, "PBEsol": 537.94}}, "electronic_permittivity_in_the_slab's_middle_in_r²SCAN": 2.2, "change_of_the_vacuum_level_from_the_clean_face's_in_r²SCAN_eV": -0.1}, "lines": [{"line": "In 3d5/2", "atom": "In1", "which_is": "In in InMe3, bonded to 3 C, and to O of the surface", "atoms_like_it_with_itself": 1, "bond_lengths_ang": {"C": [2.17, 2.18, 2.19], "surface O": [2.46]}, "height_over_the_clean_face's_outermost_heavy_atom_ang": 1.8, "binding_energy_eV": {"r²SCAN": 449.49, "HSE06": 449.48, "PBEsol": 449.46}, "shifts": [{"from": "free InMe3's In bonded to 3 C", "eV": {"r²SCAN": -1.01, "HSE06": -1.01, "PBEsol": -1.04}, "initial-state_part_in_r²SCAN_eV": -0.26, "final-state_part_in_r²SCAN_eV": -0.75}], "in_r²SCAN": {"bader_charge_without_and_with_the_hole_e": [1.26, 1.63], "species'_gain_of_bader_electrons_with_the_hole": 0.09, "correction_for_the_hole's_images_already_included_eV": 2.24}}, {"line": "C 1s", "atom": "C2", "which_is": "C in InMe3, bonded to 3 H and In", "atoms_like_it_with_itself": 3, "bond_lengths_ang": {"H": [1.09, 1.09, 1.09], "In": [2.18]}, "height_over_the_clean_face's_outermost_heavy_atom_ang": 1.2, "binding_energy_eV": {"r²SCAN": 288.6, "HSE06": 288.62, "PBEsol": 288.68}, "shifts": [{"from": "free InMe3's C bonded to 3 H and In", "eV": {"r²SCAN": -0.75, "HSE06": -0.76, "PBEsol": -0.8}, "initial-state_part_in_r²SCAN_eV": -0.01, "final-state_part_in_r²SCAN_eV": -0.74}], "in_r²SCAN": {"bader_charge_without_and_with_the_hole_e": [-0.34, -1.19], "species'_gain_of_bader_electrons_with_the_hole": 0.07, "range_of_the_like_atoms'_initial-state_shifts_from_this_one_eV": [0.0, 0.1], "correction_for_the_hole's_images_already_included_eV": 2.21}}, {"line": "O 1s", "atom": "O3", "which_is": "surface O bonded to H and Si, and to In of the species", "atoms_like_it_with_itself": 1, "bond_lengths_ang": {"H": [0.97], "Si": [1.65], "species In": [2.46]}, "hydrogen_bonds": ["donated to O, 2.26 Å from the H"], "height_over_the_clean_face's_outermost_heavy_atom_ang": -0.2, "binding_energy_eV": {"r²SCAN": 538.77, "HSE06": 538.76, "PBEsol": 538.67}, "shifts": [{"from": "the substrate's own line", "eV": {"r²SCAN": 0.8, "HSE06": 0.8, "PBEsol": 0.73}, "initial-state_part_in_r²SCAN_eV": 0.64, "final-state_part_in_r²SCAN_eV": 0.16}], "in_r²SCAN": {"bader_charge_without_and_with_the_hole_e": [-1.48, -0.89], "correction_for_the_hole's_images_already_included_eV": 2.06}}], "agreement_of_the_functionals": {"shifts_whose_sign_they_agree_on": 3, "shifts_whose_sign_they_disagree_on": 0, "their_mean_span": "0.05 eV, or 6% of the shifts' mean size"}, "clean_face's_top_atoms'_binding_energies_in_r²SCAN_eV": ["O bonded to H and Si, 0.3 Å deep: 538.52", "O bonded to 2 Si, 1.3 Å deep: 538.13", "O bonded to 2 Si, 1.9 Å deep: 538.04", "O bonded to 2 Si, 2.9 Å deep: 537.98"], "structure": {"about": "In Å, with z along the outward normal. The atoms with lines are numbered, and the rest of the species and the slab's nearest atoms follow.", "cell_ang": [[12.857, 0.0, 0.0], [-2.052, 12.692, 0.0], [0.0, 0.0, 23.0]], "atoms": ["In1 0.00 0.00 0.00", "C2 -0.89 -1.91 -0.54", "O3 1.33 0.51 -2.01", "H -1.77 -2.07 0.10", "H -0.21 -2.75 -0.41", "H -1.22 -1.88 -1.58", "C -1.29 1.76 -0.23", "H -1.56 2.19 0.73", "H -2.19 1.46 -0.77", "H -0.70 2.48 -0.81", "C 1.84 0.16 1.15", "H 1.64 0.07 2.22", "H 2.53 -0.64 0.87", "H 2.32 1.12 0.98", "H 2.25 0.64 -1.73", "Si 1.10 -0.01 -3.55", "H -2.24 3.41 -1.40", "H -3.85 -2.64 -1.28", "O 0.98 4.24 -1.68", "O 1.93 -1.37 -3.75", "O -0.46 -0.34 -3.77", "O 1.62 1.12 -4.58", "O -2.98 -0.46 -3.09", "O -2.56 3.95 -2.14", "O -1.81 -3.82 -3.53", "O -1.79 1.86 -3.65", "H 1.76 4.05 -1.16", "O 0.78 -3.70 -3.09", "O -0.84 -5.45 -1.78", "O 4.49 0.95 -1.77", "Si -0.50 -4.70 -3.17", "O -4.55 -2.13 -1.70", "Si -2.67 3.21 -3.58", "Si -1.92 0.30 -4.04", "O 3.59 2.56 -3.53", "Si -4.24 -1.48 -3.16", "H 4.93 0.13 -1.54", "Si 2.41 2.54 -4.63"]}, "run_times": ["the ground state of a slab in VASP, in PBEsol and then r²SCAN and then HSE06, with its answer to a field (125 atoms): 1,090 s on 16 vCPUs (AMD EPYC).", "a core hole of a slab in VASP, in PBEsol and then r²SCAN and then HSE06, 3 runs (125 atoms): 597 to 1,042 s each on 16 vCPUs (AMD EPYC)."]}